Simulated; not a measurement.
{"formula": "SrHfO3", "space_group": "Pnma", "property": "Seebeck coefficient against doping and temperature", "of": {"carriers": "electrons"}, "method": {"name": "Boltzmann equation at a constant relaxation time, on r²SCAN's bands with spin–orbit coupling", "program": "The DFT code and BoltzTraP2 26.3.1", "known_error": "In our only tests with gaps over 1 eV in r²SCAN, on three oxides and TiCoSb, whose gaps reach 2.2 eV, it fell short of all 14 measured coefficients, typically by a third. Our checks add no k-points between the lines that a note describes, so a value can occasionally be off by several times what they show, above all where many bands cross near an edge, as in a supercell."}, "notes": ["Each mass is that of one parabolic band with as many electrons and the same conductivity or Seebeck coefficient.", "The values without an axis are for grains of all orientations side by side.", "While one sign of carrier conducts, the coefficient depends on how the relaxation time changes with energy, and not on its length. The second set of values has scattering in proportion to the density of states, which in doped crystals missed measurements by more, nearly always falling short, and sometimes had the wrong sign.", "Doping only moves the Fermi level in the static crystal's bands, which is crude at 10²¹ per cm³. Phonon drag and polarons are left out, and whether the crystal can be so doped or so heated isn't calculated.", "The remaining notes are on the crystal's structure and ground state.", "The gap in r²SCAN is typically 20 to 30% too narrow, by our tests.", "With spin–orbit coupling a gap in r²SCAN is usually too narrow, so it needn't be nearer the real one than the gap without."], "structure": {"cell": {"a": 5.798, "b": 8.164, "c": 5.768}, "sites": [["Sr", "4c", 0.0264, 0.25, 0.4943], ["Hf", "4a", 0, 0, 0], ["O", "4c", 0.4849, 0.25, 0.5694], ["O", "8d", 0.2176, 0.5365, 0.7175]], "relaxed_in": "r²SCAN", "starting_structure": "a calculated one from the Materials Project"}, "values": {"net_doping_per_cm3": [1e+18, 1e+19, 1e+20, 1e+21], "seebeck_coefficient_microvolt_per_K": {"300 K": [-498, -306, -140, -48], "600 K": [-611, -414, -228, -93], "900 K": [-679, -482, -289, -132]}, "seebeck_coefficient_with_scattering_by_density_of_states_microvolt_per_K": {"300 K": [-415, -227, -88, -15], "600 K": [-531, -335, -158, -40], "900 K": [-596, -399, -211, -69]}, "seebeck_coefficient_by_axis_microvolt_per_K": {"a": {"300 K": [-506, -312, -144, -51], "600 K": [-617, -420, -232, -98], "900 K": [-686, -488, -295, -137]}, "b": {"300 K": [-489, -297, -134, -43], "600 K": [-602, -405, -220, -84], "900 K": [-668, -470, -278, -121]}, "c": {"300 K": [-504, -311, -144, -51], "600 K": [-617, -420, -232, -98], "900 K": [-686, -488, -296, -137]}}, "conductivity_over_relaxation_time_1e18_per_ohm_m_s": {"300 K": [0.039, 0.39, 3.8, 35], "600 K": [0.037, 0.37, 3.7, 34], "900 K": [0.036, 0.36, 3.6, 33]}, "conductivity_over_relaxation_time_by_axis_1e18_per_ohm_m_s": {"a": {"300 K": [0.036, 0.36, 3.7, 35], "600 K": [0.036, 0.36, 3.6, 35], "900 K": [0.036, 0.36, 3.6, 35]}, "b": {"300 K": [0.048, 0.47, 4.4, 36], "600 K": [0.043, 0.42, 4.1, 34], "900 K": [0.039, 0.39, 3.8, 33]}, "c": {"300 K": [0.034, 0.34, 3.4, 33], "600 K": [0.034, 0.34, 3.3, 32], "900 K": [0.033, 0.33, 3.3, 32]}}, "fermi_level_above_the_conduction_band_bottom_eV": {"300 K": [-0.08, -0.01, 0.07, 0.28], "600 K": [-0.22, -0.1, 0.04, 0.27], "900 K": [-0.39, -0.21, -0.02, 0.24]}, "conductivity_mass_in_electron_masses": {"300 K": [0.72, 0.72, 0.74, 0.82], "600 K": [0.75, 0.75, 0.76, 0.83], "900 K": [0.78, 0.79, 0.79, 0.85]}, "seebeck_mass_in_electron_masses": {"300 K": [1.0, 1.1, 1.2, 1.6], "600 K": [1.2, 1.3, 1.3, 1.7], "900 K": [1.4, 1.4, 1.4, 1.7]}, "highest_power_factor_over_relaxation_time_1e10_W_per_m_K2_s": {"300 K": 8.0, "600 K": 29, "900 K": 58}, "doping_at_that_power_factor_per_cm3": {"300 K": 1e+21, "600 K": 1e+21, "900 K": 1e+21}, "seebeck_coefficient_at_that_power_factor_microvolt_per_K": {"300 K": -48, "600 K": -93, "900 K": -132}, "with_a_coefficient_of_at_least_100_microvolt_per_K": {"highest_power_factor_over_relaxation_time_1e10_W_per_m_K2_s": {"300 K": 7.8, "600 K": 29}, "doping_at_that_power_factor_per_cm3": {"300 K": 2e+20, "600 K": 8e+20}, "seebeck_coefficient_at_that_power_factor_microvolt_per_K": {"300 K": -102, "600 K": -101}}, "gap_of_these_bands_eV": 4.67}, "ground_state": {"method": "r²SCAN", "program": "dft", "energy_above_hull_meV_per_atom": 0, "magnetic_order": "none"}, "notes_on_the_results": {"notes": ["The bands have a gap of 4.67 eV, against a gap of 4.78 eV without spin–orbit coupling.", "Within 0.3 eV of their bottom, the conduction bands have minima at Γ (one valley), at Γ (one valley, 0.03 eV higher) and at Γ (one valley, 0.27 eV higher).", "The sums count the calculated bands' states within 1.2 eV of the band edges, with BoltzTraP2's limit on the Fermi function's argument (fd._FD_XMAX) set to 60. For the second set, our script finds the mean squared velocity at each energy in bins of 0.005 meV, on up to eight randomly shifted k-meshes.", "BoltzTraP2 interpolated the bands from 474 k-points that symmetry leaves distinct, and misses further points near the edges by about 1 meV. The crystal's lattice planes lie up to 8.2 Å apart, so each k-point near a band edge was put on a line of 12 across the zone, at right angles to those planes. As a check, the sums were repeated with lines of half as many, and with a Fourier series that is smoother from one line to the next, each time with other random shifts. That changes the given tables of Seebeck coefficients and conductivities by 1% or less, with a coefficient's size taken as at least 86 μV/K and at most 500.", "The highest power factor is sought among the dopings of 10¹⁷ to 10²¹ per cm³ that give the coefficient the carriers' own sign, and leave the Fermi level within 0.5 eV of the gap. At 300, 600 and 900 K it is still rising at one of those limits. At 300 and 600 K its coefficient is under 100 μV/K in size, so the carriers' own conduction of heat would leave a poor thermoelectric."]}, "run_times": {"this_property": ["r²SCAN+SOC single point with band energies, 5 runs (20 atoms, 36 k-points): from 32 s (bands at 36 k-points) to 11 min (bands at 157 k-points) on 16 vCPUs, summing to 15 min.", "BoltzTraP2, band interpolation and Boltzmann transport, 3 runs (20 atoms, 20 bands): from 39 s (474 irreducible k-points) to 43 s (303 irreducible k-points) on 4 vCPUs (AMD EPYC), summing to 2.0 min.", "BoltzTraP2, band interpolation and search for valleys (20 atoms, 20 bands, 165 irreducible k-points): 3 s on 4 vCPUs (AMD EPYC).", "Together these used 4.1 vCPU-hours."]}}